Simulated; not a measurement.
{"material": "amorphous Ga₂₉Ge₁₂Te₅₉", "family": "selector and phase-change alloys", "design": {"base": "Te", "second": "Ga", "second_percent": 29, "third": "Ge", "third_percent": 12, "fourth": null, "fourth_percent": 0}, "nominal_atomic_percent": {"Ga": 29.0, "Ge": 12.0, "Te": 59.0}, "method": "One cell of this glass, which learned potentials quenched from the melt and DFT then relaxed. One cell's values scatter about the glass's. The melts were cooled under a load, which was chosen to bring six trial glasses near their measured densities. So fast a quench leaves more disorder than a real glass has, and the composition may really crystallise or unmix. VASP then calculated the cells in r²SCAN+rVV10 at one k-point, without spin. A cell counts as relaxed if no force is over 0.15 eV/Å. A learned potential proposes how the ions follow a strain or a field, and directions in which it slides are pinned. That can leave one cell's modulus a fifth too high. The moduli are Voigt's averages, an upper bound. Neighbours are counted within 0.4 Å of the sum of their covalent radii but not across four-membered rings, and their means are over the atoms. The mean bond length averages each kind of bond's median. The formation energy is from the elements' crystals and molecules, whose runs had their own cutoff and k-meshes, with no correction. The electrons' responses are plain r²SCAN's. The spectrum is of independent electrons on a finer mesh, with the empty bands raised by HSE06's shift. Tauc's line is fitted where α is 100,000 to 400,000 per cm. The index is at 1550 nm, from that spectrum alone. The index leaves out the defects' absorption, below the Tauc gap or under 0.25 eV in r²SCAN. A nearly gapless cell's index can be a fifth from the others'.", "check_against_measurements": {"summary": "Against measurements on chalcogenide films and glasses, this method's mean error, and its root-mean-square error in a change, were: density 3% low and 4% (32 cases, and 1 with no value); Young's modulus 14% low and 20% (32 cases); index 7% high and 11% (18 cases); dielectric constant κ 4% high and 24% (8 cases, and 2 with no value); Tauc gap 22% low and 29% (27 cases). Over amorphous materials of all sorts, they were 1% high and 2% for 50 bond lengths, and 1% high and 13% for 53 coordination numbers. Between like materials the Tauc gap did no better than predicting no change. There were too few cases to judge dielectric constant κ. No formation energy or thermal conductivity was compared.", "properties": {"density": {"bar": "met", "least_change_taken_as_resolved": "10%"}, "Young's modulus": {"bar": "missed, with an error in a change of 20%, against a bar of 13% and 44% for predicting no change", "least_change_taken_as_resolved": "22%"}, "refractive index": {"bar": "missed, with an error in a change of 11%, against a bar of 3.5% and 22% for predicting no change", "least_change_taken_as_resolved": "13%"}, "mean bond length": {"bar": "missed, with an error in a change of 2.7% among films, against a bar of 2% and 22% for predicting no change", "least_change_taken_as_resolved": "4%"}, "mean coordination number": {"bar": "missed, with an error in a change of 13% (15% among films), against a bar of 10% and 69% for predicting no change", "least_change_taken_as_resolved": "17%"}}, "failed": {"Tauc gap, between like materials": "an error in a change of 29%, against a bar of 9% and 24% for predicting no change"}}, "atoms_in_the_cell": {"Ga": 30, "Ge": 12, "Te": 60}, "density_g_per_cm3": 5.42, "youngs_modulus_gpa": 29.765, "mean_coordination": 3.176, "mean_bond_length_angstrom": 2.676, "formation_energy_ev_per_atom": -0.189, "bulk_modulus_gpa": 20.038, "shear_modulus_gpa": 11.883, "failures": [], "structure_from_the_learned_potential": {"cubic_cell_side_angstrom": 14.823, "positions_angstrom": {"Ga": [[3.448, 5.065, 6.19], [1.516, 2.264, 4.259], [13.094, 0.358, 12.105], [14.274, 8.239, 2.685], [14.198, 3.928, 12.327], [0.227, 8.81, 14.074], [10.161, 7.616, 2.234], [11.772, 5.889, 0.105], [11.553, 1.503, 13.593], [6.476, 7.926, 2.088], [1.892, 10.224, 11.374], [7.505, 3.361, 6.83], [9.963, 0.132, 6.067], [2.819, 5.165, 11.567], [11.474, 8.268, 7.659], [2.166, 1.438, 13.026], [6.057, 12.721, 10.498], [3.827, 10.757, 3.585], [4.109, 9.672, 0.353], [14.563, 5.65, 5.588], [14.656, 14.538, 0.778], [7.211, 6.642, 6.729], [12.336, 2.477, 5.6], [0.899, 13.813, 4.597], [7.245, 12.94, 4.185], [10.049, 13.308, 1.299], [11.368, 14.736, 2.782], [11.892, 2.127, 9.019], [6.307, 4.941, 10.559], [13.669, 9.198, 9.814]], "Ge": [[8.409, 10.369, 9.292], [13.651, 12.418, 1.607], [9.324, 7.414, 10.458], [5.817, 2.8, 13.704], [9.579, 0.223, 14.39], [6.159, 6.255, 14.104], [4.563, 11.487, 7.66], [5.686, 2.89, 4.263], [2.09, 10.958, 7.64], [2.601, 14.053, 10.15], [9.663, 14.087, 10.799], [6.268, 14.608, 1.335]], "Te": [[4.748, 7.364, 6.309], [14.057, 3.611, 3.928], [5.398, 14.79, 3.887], [8.306, 8.884, 3.568], [8.128, 5.053, 8.701], [1.08, 7.547, 4.544], [2.82, 2.622, 10.59], [4.352, 6.462, 10.003], [13.151, 13.108, 4.142], [3.902, 8.26, 2.626], [8.072, 1.762, 1.005], [12.837, 1.518, 1.196], [8.58, 12.91, 8.696], [5.833, 10.885, 5.364], [3.251, 4.143, 3.615], [1.511, 8.739, 9.083], [14.205, 2.076, 10.368], [3.899, 12.082, 1.329], [12.553, 10.587, 7.926], [11.648, 4.148, 12.921], [9.372, 9.826, 11.597], [11.541, 4.14, 7.415], [14.343, 6.646, 0.564], [5.783, 10.031, 9.527], [7.649, 12.234, 1.615], [12.023, 13.11, 10.931], [4.67, 13.984, 8.353], [9.814, 1.846, 10.582], [12.003, 8.979, 3.741], [11.559, 11.23, 0.701], [0.545, 10.373, 1.509], [8.064, 5.541, 12.438], [8.889, 8.854, 7.16], [10.874, 5.105, 2.38], [8.097, 4.994, 4.885], [1.216, 4.917, 7.578], [10.299, 7.982, 14.482], [7.891, 13.777, 12.666], [14.112, 10.405, 12.174], [1.851, 0.216, 2.425], [6.536, 8.899, 14.353], [0.675, 12.778, 8.795], [5.594, 2.385, 10.934], [11.963, 6.721, 5.562], [10.24, 1.873, 4.117], [12.418, 0.271, 7.159], [6.821, 5.403, 1.623], [0.529, 14.124, 13.103], [0.945, 3.284, 14.361], [4.395, 0.55, 14.082], [1.537, 11.177, 4.996], [9.626, 12.569, 5.1], [0.424, 6.138, 11.459], [1.511, 0.754, 6.368], [12.091, 7.003, 9.908], [3.54, 12.196, 11.899], [3.8, 4.887, 14.021], [2.718, 8.478, 13.276], [7.819, 0.863, 7.262], [4.865, 2.926, 6.896]]}}, "structure_relaxed_by_dft": {"cubic_cell_side_angstrom": 14.818, "positions_angstrom": {"Ga": [[3.254, 5.189, 6.454], [1.411, 2.402, 4.272], [13.18, 0.262, 12.129], [14.244, 8.153, 2.776], [14.313, 3.834, 12.285], [0.228, 8.436, 14.061], [10.162, 7.697, 1.998], [11.853, 5.854, 0.066], [11.653, 1.451, 13.62], [6.331, 8.166, 1.656], [1.83, 10.103, 11.404], [7.26, 3.384, 6.803], [10.012, 14.807, 5.989], [3.028, 4.977, 12.054], [11.437, 8.154, 7.621], [2.365, 1.161, 13.222], [6.101, 12.694, 10.524], [3.703, 10.792, 3.57], [4.148, 9.962, 0.29], [14.454, 5.637, 5.651], [14.768, 14.453, 0.858], [7.045, 6.679, 6.691], [12.284, 2.461, 5.568], [0.886, 13.888, 4.632], [7.396, 12.747, 4.345], [9.954, 13.568, 1.345], [11.441, 14.739, 2.789], [12.004, 2.029, 9.022], [6.638, 4.768, 10.674], [13.676, 9.079, 9.795]], "Ge": [[8.321, 10.239, 9.23], [13.638, 12.353, 1.521], [9.335, 7.304, 10.363], [5.791, 2.793, 13.766], [9.549, 0.386, 14.365], [6.052, 7.171, 13.135], [4.576, 11.382, 7.622], [5.267, 3.14, 4.3], [2.08, 10.893, 7.649], [2.6, 13.993, 10.065], [9.741, 13.935, 10.812], [6.199, 0.235, 1.893]], "Te": [[4.578, 7.456, 6.532], [13.932, 3.684, 3.877], [6.371, 0.301, 4.708], [8.161, 8.727, 3.338], [8.167, 5.067, 8.548], [0.973, 7.625, 4.764], [3.139, 2.444, 10.939], [4.506, 6.15, 10.293], [13.154, 13.04, 4.084], [3.801, 8.373, 2.473], [7.877, 2.06, 0.773], [12.923, 1.485, 1.189], [8.594, 12.758, 8.732], [5.782, 10.763, 5.294], [2.971, 4.542, 3.818], [1.532, 8.661, 9.095], [14.348, 1.969, 10.356], [3.716, 12.268, 1.418], [12.627, 10.432, 7.847], [11.784, 4.064, 12.884], [9.401, 9.719, 11.496], [11.587, 4.072, 7.461], [14.441, 6.364, 0.784], [5.698, 9.94, 9.546], [7.487, 12.652, 1.67], [12.16, 13.083, 10.738], [4.645, 13.883, 8.248], [9.722, 1.701, 10.345], [11.931, 8.824, 3.807], [11.558, 11.928, 0.067], [0.388, 10.216, 1.43], [8.397, 5.765, 12.454], [8.87, 8.809, 7.023], [10.437, 5.11, 2.069], [7.478, 4.909, 4.661], [0.977, 4.829, 7.709], [11.017, 8.28, 14.398], [8.062, 13.694, 12.772], [14.042, 10.129, 12.25], [1.914, 0.351, 2.516], [6.664, 9.665, 14.28], [0.646, 12.726, 8.742], [6.024, 2.177, 10.888], [11.82, 6.559, 5.526], [10.187, 1.821, 4.093], [12.454, 0.236, 7.095], [6.201, 5.74, 0.68], [0.602, 13.972, 13.153], [0.981, 3.039, 14.415], [4.686, 0.344, 14.16], [1.461, 11.206, 5.03], [9.782, 12.339, 5.194], [0.646, 6.039, 11.613], [1.407, 0.893, 6.391], [12.113, 6.868, 9.841], [3.478, 12.065, 11.782], [3.384, 4.675, 14.708], [2.8, 8.489, 13.35], [7.861, 0.871, 7.272], [4.658, 2.975, 7.01]]}}, "run_times": ["melt and quench on a learned NEP in LAMMPS, and an anneal on PET-MAD-S 1.6, 6 runs (98 to 102 atoms): 916 to 1,143 s each on 4 vCPUs (AMD EPYC).", "r²SCAN+rVV10 relaxation in VASP, 6 runs (98 to 102 atoms): 462 to 1,713 s each on 16 vCPUs (AMD EPYC, Intel Xeon).", "r²SCAN response to a field in VASP, 4 runs (98 to 102 atoms): 1,345 to 3,645 s each on 16 vCPUs (AMD EPYC, Intel Xeon).", "r²SCAN+rVV10 force constants in VASP, 4 runs (98 to 102 atoms): 588 to 974 s each on 16 vCPUs (AMD EPYC, Intel Xeon).", "r²SCAN+rVV10 elastic constants in VASP, 6 runs (98 to 102 atoms): 957 to 1,953 s each on 16 vCPUs (AMD EPYC, Intel Xeon).", "HSE06 levels in VASP, 4 runs (98 to 102 atoms): 214 to 521 s each on 16 vCPUs (AMD EPYC).", "r²SCAN optical spectrum in VASP, 4 runs (98 to 102 atoms): 650 to 1,079 s each on 16 vCPUs (AMD EPYC)."]}